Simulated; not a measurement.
{"formula": "CdBr2", "space_group": "P6_3mc", "property": "infrared spectrum", "method": {"name": "r²SCAN+rVV10, from the harmonic vibrations at Γ and the Born charges, with the response to a field in r²SCAN", "program": "dft", "known_error": "In our tests of r²SCAN on 200 measured infrared and Raman lines of 41 crystals, half of the frequencies were within 1.6% and nine in ten within 7%, soft ones worst, but no intensity was compared with a measurement."}, "notes": ["By symmetry, the optical modes are 3E2, seen in Raman spectra alone; 2A1 + 2E1, seen in both Raman and infrared spectra; and 3B1, seen in neither.", "Only a few kinds of bond are examined in naming a mode's motion, so it may also stretch others.", "The lines are at their harmonic, transverse frequencies. Stability away from Γ wasn't calculated. Intensities are areas, averaged over directions and for a mole of the formula as it's written. A relative one has the largest as 100, and is null where symmetry forbids the line. Brackets give the direction of the field that is absorbed. Only the main shares of the kinetic energy are given.", "The remaining notes are on the crystal's structure and ground state.", "The gap of a halide in r²SCAN+rVV10 is typically 25 to 35% too narrow, by our tests."], "caution": "Some of these results are doubtful; see the notes after them.", "values": {"infrared_active_lines": 4, "strongest_line_cm-1": 113, "its_intensity_km_per_mol": 218, "total_intensity_km_per_mol": 258, "highest_polar_longitudinal_frequency_cm-1": 183, "lines": [{"frequency_cm-1": 19, "symmetry": "E2", "relative_intensity": null, "raman_active": true, "kinetic_energy": "Br 56%, Cd 44%"}, {"frequency_cm-1": 38, "symmetry": "B1", "relative_intensity": null, "raman_active": false, "kinetic_energy": "Br 56%, Cd 44%"}, {"frequency_cm-1": 78, "symmetry": "E2", "relative_intensity": null, "raman_active": true, "kinetic_energy": "Br 100%"}, {"frequency_cm-1": 82, "symmetry": "E1 (⊥ c)", "relative_intensity": 0, "raman_active": true, "kinetic_energy": "Br 100%"}, {"frequency_cm-1": 113, "symmetry": "E1 (⊥ c)", "relative_intensity": 100, "raman_active": true, "kinetic_energy": "Cd 59%, Br 41%", "motion": "stretches Cd–Br"}, {"frequency_cm-1": 115, "symmetry": "E2", "relative_intensity": null, "raman_active": true, "kinetic_energy": "Cd 56%, Br 44%", "motion": "stretches Cd–Br"}, {"frequency_cm-1": 142, "symmetry": "B1", "relative_intensity": null, "raman_active": false, "kinetic_energy": "Br 100%"}, {"frequency_cm-1": 149, "symmetry": "A1 (∥ c)", "relative_intensity": 0, "raman_active": true, "kinetic_energy": "Br 100%"}, {"frequency_cm-1": 164, "symmetry": "A1 (∥ c)", "relative_intensity": 18, "raman_active": true, "kinetic_energy": "Cd 59%, Br 41%", "motion": "stretches Cd–Br"}, {"frequency_cm-1": 185, "symmetry": "B1", "relative_intensity": null, "raman_active": false, "kinetic_energy": "Cd 56%, Br 44%", "motion": "stretches Cd–Br"}]}, "structure": {"cell": {"a": 3.98, "c": 12.567}, "sites": [["Cd", "2b", "1/3", "2/3", 0], ["Br", "2a", 0, 0, 0.1246], ["Br", "2b", "1/3", "2/3", 0.3753]], "relaxed_in": "r²SCAN+rVV10", "starting_structure": "a calculated one from the Materials Project"}, "ground_state": {"method": "r²SCAN+rVV10", "program": "dft", "energy_above_hull_meV_per_atom": 0, "magnetic_order": "none"}, "notes_on_the_results": {"notes": ["The Born charges, as means over directions and each element's atoms, are 2.36 for Cd and −1.18 for Br. A line's dipole needn't follow from the mean Born charges, since their principal values run from 1.63 to 2.72 for Cd and from −1.36 to −0.81 for Br.", "The lowest vibration at Γ, at 19 cm⁻¹, is too near zero to tell whether the crystal would distort."]}, "run_times": {"this_property": ["r²SCAN+rVV10 finite-difference Γ-point phonons with their ground state (6 atoms, 72 k-points): 12 s on 16 vCPUs (Intel Xeon).", "r²SCAN DFPT permittivity and Born charges with their ground state (6 atoms, 72 k-points, further k-points of its own for the field's response): 31 s on 4 vCPUs (Intel Xeon).", "Together these used 5.3 vCPU-minutes."]}}